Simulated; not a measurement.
{"formula": "InAlP2", "space_group": "P-4m2", "property": "point defect", "of": {"defect": "In on Al's site"}, "method": {"name": "r²SCAN supercell at one k-point, searched from several starting structures in PBEsol, corrected for its size, and set against HSE06's band edges, with the energies of the states that are stable or nearly so from a larger supercell of 96 atoms", "program": "VASP 6.6.1, with our DFT code for the band edges and the permittivity, and pydefect 0.10.1 for the correction", "known_error": "This sort of defect wasn't checked systematically, but donors' levels deeper than 0.1 eV were 0.4 eV from measured ones on average, and anion vacancies' 0.6 eV; formation energies were 0.5 eV off for Schottky and Frenkel pairs, nearly all in halides, and a like calculation of neutral oxygen vacancies was 0.8 eV off; those tests had no larger supercell."}, "notes": ["An electron that might trap itself beside it wasn't sought. Only the nearest neighbours are listed, so longer bonds may be left out.", "The remaining notes are on the crystal's structure and ground state.", "The gap in r²SCAN is typically 20 to 30% too narrow, by our tests."], "caution": "Some of these results are doubtful; see the notes after them.", "structure": {"cell": {"a": 4.017, "c": 5.693}, "sites": [["In", "1a", 0, 0, 0], ["Al", "1c", 0.5, 0.5, 0.5], ["P", "2g", 0, 0.5, 0.2725]], "relaxed_in": "r²SCAN", "starting_structure": "a calculated one, made by putting other elements into a structure from the Materials Project or the Crystallography Open Database and relaxing it with the learned potential PET-OMat"}, "values": {"host_band_gap_eV": 2.27, "stable_charges": [0], "transition_levels": [], "formation_energy_with_fermi_level_at_valence_band_top_eV": {"0": -0.02}, "formation_energy_with_fermi_level_in_mid_gap_eV": -0.02, "growth_for_these_energies": {"favours_the_defect": "most", "chemical_potentials_from_elements_at_0_K_eV": {"In": 0.0, "Al": -0.74}, "in_equilibrium_with": ["the phases into which the crystal would decompose, in its place", "solid InP from the Materials Project"]}}, "ground_state": {"method": "r²SCAN", "program": "our DFT code", "energy_above_hull_meV_per_atom": 14, "magnetic_order": "none"}, "notes_on_the_results": {"notes": ["Charges from +2 to −2 were calculated, in a supercell of 48 atoms whose images lie 10.6 Å apart. There, at one mean-value k-point, away from Γ, VASP relaxed 14 defect structures with PBEsol, and then, with r²SCAN, the best at each charge that the defect held. A relaxation stops, often at its first step in the second functional, once it is predicted to gain under 4 meV more in the first or 8 meV in the second, and that gain is counted. One that runs out of steps may have up to 50 meV left. The size correction (after Kumagai and Oba) uses a static permittivity of 10.9.", "Aligned by the mean electrostatic potential, HSE06's valence-band top lies 0.28 eV below r²SCAN's, and its conduction-band bottom 0.08 eV above r²SCAN's, whose gap is 1.92 eV with the supercell's settings. Unless it is said below, a deep level stays put while those edges move, so its depth changes by that edge's shift.", "With r²SCAN, VASP also relaxed the states that are stable or nearly so in a larger supercell, of 96 atoms whose images lie 13.9 Å apart, and corrected them likewise. That changed their energies by −0.02 eV at 0. The results include those changes, while the structures and any other state's energy are the first cell's. Counting from the valence-band top, the first cell alone gave no level in the gap.", "The defect is neutral at every Fermi level, with no level in the gap.", "At a charge of 0, it has 4 P at 2.55 Å, where Al had 4 P at 2.39 Å.", "These energies put the crystal 14 meV per atom above its competing phases of other formulas, which is within the functional's error, so it is taken as level with them, which narrows the chemical potentials' range or fixes them.", "With the Fermi level at the valence-band top, the formation energy is 1.78 eV at a charge of +2. By these runs that charge is never stable, and in a larger cell the defect may not keep it.", "When neutral it costs about nothing, so it mixes freely with the host.", "The remaining notes are on the crystal's structure and ground state.", "Another structure of this formula, one from Alexandria in space group I-42d, lies 14 meV per atom below the crystal."]}, "run_times": {"this_property": ["Our DFT code, r²SCAN single point (4 atoms, 96 k-points): 8 s on 4 vCPUs (Intel Xeon Platinum 8259CL).", "Our DFT code, HSE06 single point with band energies (4 atoms, 108 k-points, bands at 2 k-points): 9 s on 16 vCPUs (AMD EPYC).", "Our DFT code, r²SCAN single point with band energies (4 atoms, 245 k-points, bands at 4 k-points): 7 s on 4 vCPUs (AMD EPYC 7R43).", "Our DFT code, r²SCAN DFPT Γ-point phonons, permittivity and Born charges with their ground state (4 atoms, 150 k-points, 700-point k-mesh for the density and further k-points of its own for the field's response): 51 s on 4 vCPUs (Intel Xeon).", "pydefect, finite-size charge corrections, 16 runs: 2 to 3 s each on 4 vCPUs, summing to 34 s.", "Its runs, timed or not, include those on the perfect crystal, and any on an element, but not those behind its hull of competing phases."]}}